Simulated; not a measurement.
{"formula": "Ca5Pt2Sb", "space_group": "I4/mcm", "property": "electric field gradients and quadrupole couplings", "method": {"name": "r²SCAN", "program": "dft", "known_error": "These runs use's own PAW data, which differ from the ground state's."}, "notes": ["The gradients are for atoms at rest. Vzz is the tensor's principal value of largest size. A coupling is the size of eQVzz/h, for the isotope's tabulated quadrupole moment Q (Stone, IAEA, INDC(NDS)-0833, 2021). A site's number counts its element's sites in the structure's order.", "Spin–orbit coupling is left out, which can move the gradients at and beside Pt and Sb. In our tests it moved some heavy elements' by next to nothing, and Bi's in Bi₂Se₃ by over half.", "We haven't compared a gradient at Pt with measurement, so the known error doesn't cover it."], "caution": "Some of these results are doubtful; see the notes after them.", "structure": {"cell": {"a": 7.78, "c": 14.546}, "sites": [["Ca", "4c", 0, 0, 0], ["Ca", "16l", 0.1716, 0.6716, 0.134], ["Pt", "8h", 0.3764, 0.8764, 0], ["Sb", "4a", 0, 0, 0.25]], "relaxed_in": "r²SCAN", "starting_structure": "a calculated one, made by putting other elements into a structure from the Materials Project or the Crystallography Open Database and relaxing it with the learned potential PET-OMat"}, "values": {"sites": {"Ca1": {"Vzz_1e21_V_per_m2": 3.88, "asymmetry": 0.0, "isotope": "43Ca", "quadrupole_coupling_size_MHz": 3.82, "highest_NQR_line_MHz": 0.819}, "Ca2": {"Vzz_1e21_V_per_m2": 1.25, "asymmetry": 0.84, "isotope": "43Ca", "quadrupole_coupling_size_MHz": 1.24, "highest_NQR_line_MHz": 0.245}, "Pt": {"Vzz_1e21_V_per_m2": -15.3, "asymmetry": 0.78, "Vzz_axis": "at right angles to c (towards a neighbouring Pt)"}, "Sb": {"Vzz_1e21_V_per_m2": 2.59, "asymmetry": 0.0, "isotope": "121Sb", "quadrupole_coupling_size_MHz": 34.0, "highest_NQR_line_MHz": 10.2}}}, "ground_state": {"method": "r²SCAN", "program": "dft", "energy_above_hull_meV_per_atom": 12, "magnetic_order": "none"}, "notes_on_the_results": {"notes": ["By Löwdin's projections in the DFT code, Pt's d orbitals hold 9.20 electrons, and dxy + dx²−y² − (dxz + dyz)/2 − dz² is +0.05, with z along the axis of Vzz. These counts move charge from anions to cations, so they compare only between sites with like neighbours, and to about 0.03 electron. A positive imbalance makes Vzz more positive, but uneven p orbitals, which aren't counted, often outweigh it.", "The gradient at Pt is what is left of large parts that cancel.", "At Ca1, Ca2 and Sb, a coarser mesh of k-points may change the gradient by up to a quarter, or by 0.04 × 10²¹ V/m² where it is small.", "Where the asymmetry is near 1, Vzz's sign and axis say little."]}, "run_times": {"this_property": ["r²SCAN single point with electric field gradients (16 atoms, 432 k-points): 58 s on 4 vCPUs (Intel Xeon).", "r²SCAN single point with electric field gradients on a coarser k-mesh as a check (16 atoms, 200 k-points): 82 s on 4 vCPUs (Intel Xeon).", "r²SCAN single point (16 atoms, 200 k-points): 42 s on 4 vCPUs (AMD EPYC).", "Together these used 12 vCPU-minutes."]}}